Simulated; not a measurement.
{"formula": "Na4MnGe2Se6", "space_group": "C2", "property": "refractive index and optical absorption", "method": {"name": "r²SCAN by independent particles, moved to HSE06's gap, without excitons, local fields, phonons or spin–orbit coupling", "program": "dft", "known_error": "We have no test on magnets, and in our tests on 54 other crystals with direct gaps over 1.2 eV, it missed the refractive index measured below the gap by 3% on average."}, "notes": ["In a magnet one shift for all transitions is crude, and those within an ion's own shell, which colour many such crystals, are missing.", "The onsets share the error of HSE06's gap. In our tests on eight chalcogenides of divalent manganese, HSE06 missed the measured gap by 0.3 eV on average, and was about 1 eV too narrow in the one oxide.", "The remaining notes are on the crystal's structure and ground state.", "r²SCAN can choose the wrong magnetic order, or give one to a crystal that really has none."], "caution": "The crystal's structure or ground state is in some doubt; see the notes after the results.", "structure": {"cell": {"a": 7.733, "b": 11.965, "c": 7.097, "beta": 106.82}, "sites": [["Na", "2a", 0, 0, 0], ["Na", "2a", 0, 0.3099, 0], ["Na", "2a", 0, 0.6755, 0], ["Na", "2b", 0, 0.8466, 0.5], ["Mn", "2b", 0, 0.4846, 0.5], ["Ge", "4c", 0.1629, 0.1617, 0.5562], ["Se", "4c", 0.2246, 0.5037, 0.2511], ["Se", "4c", 0.2282, 0.65, 0.7205], ["Se", "4c", 0.2316, 0.3322, 0.734]], "relaxed_in": "r²SCAN", "starting_structure": "a guess, made by putting other elements into another crystal's structure, and relaxing or resizing it with learned potentials"}, "values": {"refractive_index_at_long_wavelengths": 2.33, "electronic_permittivity": 5.44, "refractive_index_at_589_nm": 2.49, "refractive_index_at_589_nm_by_polarisation": {"at 41° from a": 2.41, "at 25° from c": 2.48, "along b": 2.57}, "birefringence_at_long_wavelengths": 0.139, "birefringence_at_589_nm": 0.157, "abbe_number": null, "onset_of_direct_absorption_at_1_per_μm_eV": 2.88, "onset_above_band_gap_eV": 0.16, "onset_of_direct_absorption_at_10_per_μm_eV": 3.14, "direct_absorption_at_589_nm_per_μm": 0, "efficiency_of_an_ideal_solar_cell_0.5_μm_thick_by_direct_absorption_percent": 6.5}, "ground_state": {"method": "r²SCAN", "program": "dft", "energy_above_hull_meV_per_atom": 2, "magnetic_order": "antiferromagnetic"}, "notes_on_the_results": {"notes": ["Every transition is moved up by 0.75 eV, which makes the least direct gap 2.74 eV, as in HSE06. The band gap in HSE06 is 2.72 eV, and without phonons nothing is absorbed between the two.", "The transition across r²SCAN's least direct gap is weak: its Kane energy 2|p|²/m is 0.10 eV, as a mean over polarisations. The first transition at that point whose mean Kane energy is 1 eV or more lies 2.18 eV higher.", "Some polarisation reaches 1 per μm at 2.77 eV, and at 2.96 eV all of them do, a spread of 0.19 eV. The first polarisation lies at 13° from b and the last at 4° from c, 84° apart.", "Up to 10 eV, the mean ε₂, smoothed by 0.1 eV, has a peak of 7.8 at 7.3 eV.", "The mean index rises by 0.1519 from 656 to 486 nm, for an Abbe number of 9.8, which doesn't count, since the crystal absorbs at or near those wavelengths.", "Sunlight (AM1.5G) offers 3.8 mA/cm² above the band gap of 2.72 eV, of which a film 500 nm thick on a mirror, with no reflection at its front, absorbs 2.9. With only the radiative loss of a perfect absorber with that gap, a film's efficiency would be 6.5%.", "The remaining notes are on the crystal's structure and ground state.", "The spins lie 7.1 Å or more apart and hardly couple, so they would be paramagnetic at all but the lowest temperatures.", "Without a U, the gap in r²SCAN of a compound with moments on an open d shell can be several times too narrow."]}, "run_times": {"this_property": ["HSE06 single point with band energies (26 atoms, 12 k-points, bands at 9 k-points, spin-polarised): 1.8 min on 32 vCPUs (AMD EPYC).", "r²SCAN single point with independent-particle optics (26 atoms, 96 k-points, 300 bands, k·p interpolation between the k-points, spin-polarised): 14 min on 16 vCPUs (Intel Xeon).", "r²SCAN single point with independent-particle optics (26 atoms, 96 k-points, 1 k-point for the optics, 55 empty bands, spin-polarised): 9.9 min on 16 vCPUs (Intel Xeon).", "Together these used 7.2 vCPU-hours."]}}